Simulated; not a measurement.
{"formula": "Ni(NH3)2Cl2", "space_group": "C2/m", "property": "altermagnetism and spin splitting", "method": {"name": "r²SCAN+U+rVV10 (U = 2.4 eV on Ni)", "program": "dft", "known_error": "Its classing of a given order agreed with a second analysis for all 137 antiferromagnets in our tests, so it is as sure as the calculated order and structure."}, "notes": ["The remaining notes are on the crystal's structure and ground state.", "In our tests on oxides of divalent Mn or Ni, the gap in r²SCAN with a U was mostly too narrow, by up to 1.8 eV.", "r²SCAN+U+rVV10 can choose the wrong magnetic order, or give one to a crystal that really has none."], "caution": "The crystal's structure or ground state is in some doubt; see the notes after the results.", "values": {"is_altermagnet": false, "largest_spin_moment_within_a_sphere_μB": 1.65}, "structure": {"cell": {"a": 7.917, "b": 7.888, "c": 3.64, "beta": 91.12}, "sites": [["Ni", "2a", 0, 0, 0], ["N", "4i", 0.2575, 0, 0.0069], ["H", "4i", 0.3064, 0, 0.7512], ["H", "8j", 0.1927, 0.3963, 0.863], ["Cl", "4h", 0, 0.2145, 0.5]], "relaxed_in": "r²SCAN+U+rVV10 (U = 2.4 eV on Ni)", "starting_structure": "a calculated one from the Alexandria database"}, "ground_state": {"method": "r²SCAN+U+rVV10", "program": "dft", "energy_above_hull_meV_per_atom": 0, "magnetic_order": "antiferromagnetic"}, "notes_on_the_results": {"notes": ["In the calculated order, spins are parallel out to 3.64 Å, and opposed in all of the Ni–Ni pairs at 5.59 Å and in all at 6.63 Å. The real crystal's pattern can be another.", "It isn't an altermagnet, since a translation takes one spin's atoms to the other's, which makes the two spins' bands the same at every k-point. None of the orders that were searched is one.", "The remaining notes are on the crystal's structure and ground state.", "The lowest calculated mixture of competing phases rests on the fitted energy of Ni, with which that metal's compounds are usually off by 0.1 eV for each of its atoms, and seldom by over 0.3. Alloys and other metal-rich compounds of Ni are left out in r²SCAN+U+rVV10, and one of them might lower the mixture."]}}